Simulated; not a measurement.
{"formula": "C8H10Br2MnN4O2", "space_group": "C2/c", "property": "effective masses", "method": {"name": "r²SCAN+rVV10 without spin–orbit coupling or phonons, as the bare bands' conductivity masses, averaged over each edge's carriers at 300 K", "program": "The DFT code and BoltzTraP2 26.3.1", "known_error": "We have no test on magnets or on bands as narrow as its electrons' and holes', whose masses depend strongly on the functional, and whose real carriers often hop as small polarons."}, "notes": ["A carrier's mass is the harmonic mean over directions.", "The distance to the next band is the least at one k-point, among the states within 0.1 eV of the edge.", "The moments are held in their order, which a real crystal may have lost at 300 K. Another order, even of nearly the same energy, can halve or double a heavy mass.", "Values are capped at 50 mₑ. A heavier mass is only rough, and the interpolation's noise can make it far too light.", "Coordinates of k are in the reciprocal axes of the conventional cell.", "The remaining notes are on the crystal's structure and ground state.", "Without a U, the gap in r²SCAN+rVV10 of a compound with moments on an open d shell can be several times too narrow.", "r²SCAN+rVV10 can choose the wrong magnetic order, or give one to a crystal that really has none."], "caution": "Some of these results are doubtful; see the notes after them.", "values": {"electron_mass_mₑ": 8.4, "electron_masses_by_direction_mₑ": {"along b": 4.0, "along a": 9.4, "normal to the ab plane": "over 50"}, "electron_density_of_states_mass_mₑ": 7.3, "effective_density_of_conduction_states_at_300_K_per_cm3": 5e+20, "conduction_bottom_at": "zone-boundary point k = (1, 0, −0.5)", "distance_to_the_next_conduction_band_of_its_spin_eV": 0.07, "hole_mass_mₑ": "over 50", "hole_masses_by_direction_mₑ": {"at 20° from the normal to the ab plane": "over 50", "along b": "over 50", "at 20° from a": "over 50"}, "hole_density_of_states_mass_mₑ": 16, "effective_density_of_valence_states_at_300_K_per_cm3": 1.7e+21, "valence_top_at": "zone-boundary point k = (1, 0, −0.5)", "distance_to_the_next_valence_band_of_its_spin_eV": 0.16}, "structure": {"cell": {"a": 17.732, "b": 8.111, "c": 10.029, "beta": 123.63}, "sites": [["Mn", "4e", 0, 0.2083, 0.25], ["C", "8f", 0.044, 0.0356, 0.0242], ["C", "8f", 0.1607, 0.209, 0.1869], ["C", "8f", 0.1618, 0.0445, 0.9936], ["C", "8f", 0.2051, 0.1594, 0.1155], ["O", "8f", 0.0779, 0.2575, 0.7104], ["N", "8f", 0.0807, 0.0167, 0.4469], ["N", "8f", 0.0805, 0.146, 0.143], ["H", "8f", 0.0742, 0.3382, 0.7781], ["H", "8f", 0.0806, 0.3246, 0.6327], ["H", "8f", 0.1892, 0.2994, 0.2826], ["H", "8f", 0.1924, -0.0006, 0.9324], ["H", "8f", 0.2286, 0.2924, 0.8453], ["Br", "8f", 0.1172, 0.4244, 0.4526]], "relaxed_in": "r²SCAN+rVV10", "starting_structure": "a measured one from the Crystallography Open Database"}, "ground_state": {"method": "r²SCAN+rVV10", "program": "dft", "energy_above_hull_meV_per_atom": 198, "magnetic_order": "antiferromagnetic"}, "notes_on_the_results": {"notes": ["Electrons, whose edge lies at the zone-boundary point k = (1, 0, −0.5): 4.00 mₑ along b, 9.41 along a and 390 normal to the ab plane, with a harmonic mean of 8.36. Their density-of-states mass, with all bands and valleys, is 7.32 mₑ. At the edge's own wavevector, the next band of its spin lies 0.14 eV higher. Among the states within 0.1 eV of the edge, that vertical distance falls to about 0.07 eV.", "Holes, whose edge lies at the zone-boundary point k = (1, 0, −0.5): 70 mₑ at 20° from the normal to the ab plane, 110 along b and 270 at 20° from a, with a harmonic mean of 110. Their density-of-states mass, with all bands and valleys, is 16.5 mₑ. At the edge's own wavevector, the next band of its spin lies 0.19 eV lower. Among the states within 0.1 eV of the edge, that vertical distance falls to about 0.16 eV.", "The gap of these bands, 1.45 eV, is well under HSE06's, 2.75, so their edges may be other states than the real ones, or have other shapes."]}, "run_times": {"this_property": ["r²SCAN+rVV10 single point with band energies, 5 runs (54 atoms, 72 k-points, spin-polarised): from 45 s (bands at 1 k-point) to 5.1 min (bands at 320 k-points) on 16 vCPUs (AMD EPYC), summing to 15 min.", "BoltzTraP2, band interpolation and Boltzmann transport (54 atoms, 10 bands, 165 irreducible k-points): 5 s on 4 vCPUs (AMD EPYC).", "Together these used 4.1 vCPU-hours."]}}